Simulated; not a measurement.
{"formula": "BaSc2S4", "space_group": "Cmcm", "property": "lattice thermal conductivity", "of": {"temperature_K": 300}, "method": {"name": "the phonons' Boltzmann equation with three-phonon, four-phonon and isotope scattering, and wave-like tunnelling between branches, on forces from r²SCAN", "program": "The DFT code, phono3py 4.13 and FourPhonon 1.3, with our own scripts for the force constants", "known_error": "In our test of r²SCAN near 300 K on 44 crystals that are bonded in three dimensions, it lay typically 13% above single crystals' measured values and 50% above polycrystals', and one in ten was off by a factor of 2."}, "notes": ["The crystal is taken as perfectly ordered, and any mixing of its elements on one kind of site, as in a solid solution, would usually lower the conductivity, and greatly if their masses differ widely.", "The conductivity is a mean over directions, for the perfect lattice as it is at 0 K, whether or not that survives to this temperature.", "The force constants were fitted to the forces in 100 randomly displaced supercells, with Born charges found by perturbation theory with r²SCAN.", "The strongest bonds set the cubic forces' share, which says little of a loosely held atom.", "The carriers' medians are weighted by the heat that each mode carries, and that of the free path needn't be the product of the other two. These medians follow whichever modes still carry the heat, so more scattering can raise them.", "Branches are counted from the lowest at each wavevector.", "The phonons' mesh has 650 wavevectors, and a listed mode's share of the heat is that of all its equivalent wavevectors together. The modes nearest Γ also stand for the longer waves that the mesh misses, so their shares, and those of the lowest frequencies, depend on the mesh.", "Tunnelling between branches is in the conductivity, and is left out of the shares of the heat and of the medians.", "An element's sites are numbered in the order in which the structure lists them.", "Wavevectors q are in the reciprocal axes of the conventional cell.", "The remaining notes are on the crystal's structure and ground state.", "The gap in r²SCAN is typically 20 to 30% too narrow, by our tests."], "caution": "The crystal's structure or ground state is in some doubt; see the notes after the results.", "values": {"conductivity_W_per_m_K": 3.0, "conductivity_by_axis_W_per_m_K": {"a": 3.9, "b": 2.1, "c": 2.9}, "isotopically_pure_conductivity_W_per_m_K": 3.0, "conductivity_in_100_nm_grains_W_per_m_K": 2.2, "conductivity_by_axis_within_one_100_nm_grain_W_per_m_K": {"a": 3.1, "b": 1.4, "c": 2.1}, "frequency_below_which_heat_is_carried_in_100_nm_grains_cm-1": {"50%": 88, "90%": 214}, "percent_of_heat_by_the_lowest_three_branches_in_100_nm_grains": 39, "lattice_thermal_diffusivity_mm2_per_s": 1.8, "isochoric_heat_capacity_MJ_per_m3_K": 1.67, "heat_carriers": {"median_free_path_nm": 18, "median_speed_km_per_s": 2.6, "median_lifetime_ps": 7.1, "percent_of_heat_capacity_that_carries_half_the_heat": 1.1}, "frequency_below_which_heat_is_carried_cm-1": {"50%": 56, "90%": 196}, "percent_of_heat_by_frequency_cm-1": {"0 to 50": 46, "50 to 100": 22, "100 to 150": 14, "150 to 200": 9, "200 to 250": 4, "250 to 300": 2, "over 300": 3}, "percent_of_heat_by_branch": {"1": 20, "2": 14, "3": 19, "4": 3, "5": 6, "6": 4, "7 to 42": 34}, "modes_that_carry_the_most_heat": [{"branch": 3, "at": "q = (0, 1/5, 0)", "equivalent_wavevectors": 2, "frequency_cm-1": 28, "speed_km_per_s": 5.2, "lifetime_ps": 62, "percent_of_heat": 4.2}, {"branch": 3, "at": "q = (0, 0, 1/5)", "equivalent_wavevectors": 2, "frequency_cm-1": 28, "speed_km_per_s": 5.5, "lifetime_ps": 43, "percent_of_heat": 2.9}, {"branch": 3, "at": "q = (0, 1/5, 1/5)", "equivalent_wavevectors": 4, "frequency_cm-1": 41, "speed_km_per_s": 5.2, "lifetime_ps": 22, "percent_of_heat": 2.5}, {"branch": 1, "at": "q = (1/13, 1/5, 0)", "equivalent_wavevectors": 4, "frequency_cm-1": 26, "speed_km_per_s": 3.0, "lifetime_ps": 51, "percent_of_heat": 2.2}, {"branch": 3, "at": "q = (1/13, 0, 1/5)", "equivalent_wavevectors": 4, "frequency_cm-1": 48, "speed_km_per_s": 5.4, "lifetime_ps": 15, "percent_of_heat": 2.2}, {"branch": 2, "at": "q = (0, 0, 1/5)", "equivalent_wavevectors": 2, "frequency_cm-1": 17, "speed_km_per_s": 3.3, "lifetime_ps": 79, "percent_of_heat": 2.0}, {"branch": 3, "at": "q = (1/13, 0, 0)", "equivalent_wavevectors": 2, "frequency_cm-1": 39, "speed_km_per_s": 5.6, "lifetime_ps": 20, "percent_of_heat": 2.0}, {"branch": 1, "at": "q = (0, 1/5, 1/5)", "equivalent_wavevectors": 4, "frequency_cm-1": 20, "speed_km_per_s": 2.5, "lifetime_ps": 74, "percent_of_heat": 1.9}], "heat_capacity_weighted_anharmonic_linewidth_percent_of_frequency": 2.0, "cubic_forces_at_classical_thermal_displacements_percent_of_harmonic": 18, "four_phonon_percent_of_heat_carrying_phonons_scattering": 7, "tunnelling_percent_of_conductivity": 8}, "structure": {"cell": {"a": 3.881, "b": 12.588, "c": 13.099}, "sites": [["Ba", "4c", 0, 0.1087, 0.25], ["Sc", "8f", 0, 0.3642, 0.0658], ["S", "4a", 0, 0, 0], ["S", "4c", 0, 0.4208, 0.25], ["S", "8f", 0, 0.2649, 0.6053]], "relaxed_in": "r²SCAN", "starting_structure": "a calculated one from the Alexandria database"}, "ground_state": {"method": "r²SCAN", "program": "dft", "energy_above_hull_meV_per_atom": 37, "magnetic_order": "none"}, "notes_on_the_results": {"notes": ["The conductivity would be 8% higher without four-phonon scattering, and unchanged in the relaxation-time approximation.", "Our own correction for the longest sound waves, which phono3py's mesh samples poorly, gives 12% of the conductivity.", "The grains' walls are taken to scatter every phonon. The conductivity in grains includes 0.24 W/(m K) of tunnelling, which was calculated again with the walls' scattering added to the modes' widths. The values by axis within one grain include tunnelling.", "Tunnelling isn't calculated again for the mean values without four-phonon scattering and with one isotope of each element, but is held at 0.24 W/(m K).", "By the fitted force constants, the lowest optical mode at Γ is 65 cm⁻¹, with 49% of its kinetic energy on S (23% on S1 and 22% on S3), 32% on Sc and 19% on Ba; and the lowest mode of the waves that double the cell, at q = (0, 0, 1/2), is 38 cm⁻¹, moving the atoms mostly along b, with 42% of its kinetic energy on Ba, 34% on S (17% on S3) and 25% on Sc. Under 40 cm⁻¹ the fit can be off by tens of cm⁻¹, and can hide a weak instability. A mode can be low because its atoms are heavy, so these shares needn't show which atom is held most loosely.", "A separate calculation of its harmonic spectrum, by frozen waves, found no imaginary mode at its own wavevectors.", "The remaining notes are on the crystal's structure and ground state.", "The crystal lies 37 meV per atom above another structure of this formula, one built by analogy with a form of SrSc₂S₄, in space group Pnma."]}, "run_times": {"this_property": ["Drawing of randomly displaced supercells: 1 s on 4 vCPUs (Intel Xeon).", "r²SCAN single point, 104 runs: from 6 s (42 atoms, 2×2×2 k-mesh) to 52 s (70 atoms, 16 k-points) on 16 vCPUs, summing to 34 min.", "r²SCAN DFPT permittivity and Born charges with their ground state (14 atoms, 48 k-points, further k-points of its own for the field's response): 32 s on 16 vCPUs (Intel Xeon).", "phono3py and FourPhonon, phonon Boltzmann transport with three-phonon scattering and randomly sampled four-phonon processes, after a fit of force constants to given forces (14 atoms, 650 three-phonon q-points): 3.4 min on 16 vCPUs (AMD EPYC).", "Together these used 10 vCPU-hours."]}}